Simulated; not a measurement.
{"formula": "WO3", "space_group": "P-42_1m", "property": "electric field gradients and quadrupole couplings", "method": {"name": "r²SCAN", "program": "dft", "known_error": "In our tests on 74 crystals, 83 quadrupole couplings of various elements lay typically 10% from the measured ones, and within 25% four times in five, though small ones can be far off."}, "notes": ["The gradients are for atoms at rest. Vzz is the tensor's principal value of largest size. A coupling is the size of eQVzz/h, for the isotope's tabulated quadrupole moment Q (Stone, IAEA, INDC(NDS)-0833, 2021). A site's number counts its element's sites in the structure's order.", "Spin–orbit coupling is left out, which can move the gradients at and beside W. In our tests it moved some heavy elements' by next to nothing, and Bi's in Bi₂Se₃ by over half.", "We haven't compared a gradient at W with measurement, so the known error doesn't cover it.", "The remaining notes are on the crystal's structure and ground state.", "The gap in r²SCAN is typically 20 to 30% too narrow, by our tests."], "structure": {"cell": {"a": 7.563, "c": 3.901}, "sites": [["W", "4e", 0.2309, 0.7309, 0.0598], ["O", "4e", 0.2438, 0.7438, 0.5093], ["O", "8f", 0.0057, 0.2509, 0.005]], "relaxed_in": "r²SCAN", "starting_structure": "a calculated one from the Materials Project"}, "values": {"sites": {"W": {"Vzz_1e21_V_per_m2": 14.9, "asymmetry": 0.4}, "O1": {"Vzz_1e21_V_per_m2": 2.58, "asymmetry": 0.35, "Vzz_axis": "towards a neighbouring W", "isotope": "17O", "quadrupole_coupling_size_MHz": 1.59, "highest_NQR_line_MHz": 0.467}, "O2": {"Vzz_1e21_V_per_m2": 4.65, "asymmetry": 0.17, "Vzz_axis": "at right angles to c", "isotope": "17O", "quadrupole_coupling_size_MHz": 2.88, "highest_NQR_line_MHz": 0.859}}}, "ground_state": {"method": "r²SCAN", "program": "dft", "energy_above_hull_meV_per_atom": 0, "magnetic_order": "none"}, "notes_on_the_results": {"notes": ["By Löwdin's projections, O1's p orbital along the axis of Vzz holds 1.57 electrons, and the two across it 1.62 each on average; O2's p orbital along the axis of Vzz holds 1.55 electrons, and the two across it 1.66 each on average. These counts move charge from anions to cations, so they compare only between sites with like neighbours, and to about 0.03 electron. So small an imbalance says little about the gradient."]}, "run_times": {"this_property": ["r²SCAN single point with electric field gradients (16 atoms, 180 k-points): 10 s on 4 vCPUs (AMD EPYC).", "r²SCAN single point (16 atoms, 180 k-points): 25 s on 4 vCPUs (Intel Xeon).", "Together these used 2.3 vCPU-minutes."]}}